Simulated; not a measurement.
{"formula": "Cu2HgSnSe2S2", "space_group": "Fmm2", "property": "spin–orbit splittings at the band edges", "method": {"name": "r²SCAN with spin–orbit coupling", "program": "dft", "known_error": "In our tests on 11 semiconductors with no atom heavier than tellurium, r²SCAN's split-off energies were typically 5% under the measured ones (in Carrier and Wei, arXiv:cond-mat/0403409), while its gaps are usually too narrow, and its spin splittings have had only one test against measurement (Sakano et al., arXiv:1205.3005)."}, "notes": ["The bands, and so the gap, were made self-consistent with spin–orbit coupling, with no atom moved.", "The remaining notes are on the crystal's structure and ground state.", "r²SCAN puts Cu's and Ag's filled d levels too high, so such a compound's gap is typically 0.6 to 1.1 eV too narrow, and can close."], "values": {"r²SCAN_gap_without_the_coupling_eV": 0.07, "r²SCAN_gap_with_the_coupling_eV": 0.0}, "structure": {"cell": {"a": 8.085, "b": 8.092, "c": 11.226}, "sites": [["Cu", "8b", 0.25, 0.25, 0], ["Hg", "4a", 0, 0, 0.2313], ["Sn", "4a", 0, 0, 0.7334], ["Se", "8c", 0, 0.2435, 0.8793], ["S", "8d", 0.2387, 0, 0.5965]], "relaxed_in": "r²SCAN", "starting_structure": "a calculated one from the Open Quantum Materials Database"}, "ground_state": {"method": "r²SCAN", "program": "dft", "energy_above_hull_meV_per_atom": 25, "magnetic_order": "none"}, "notes_on_the_results": {"notes": ["With the coupling any gap is under 0.05 eV in this functional, so there are no band edges to tell of.", "HSE06 with the coupling keeps a gap, of 0.50 eV."]}, "run_times": {"this_property": ["r²SCAN+SOC single point with band energies (8 atoms, 128 k-points, with a search for the band edges over many further k-points): 45 s on 16 vCPUs (AMD EPYC)."]}}